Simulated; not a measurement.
{"formula": "SiC", "space_group": "P6_3mc", "property": "point defect", "of": {"defect": "Co on Si's site"}, "method": {"name": "HSE06 supercell at one k-point, with the atoms relaxed from where r²SCAN left them after a search in PBEsol, and corrected for its size, with r²SCAN's changes of energy in a larger supercell of 156 atoms", "program": "VASP 6.6.1, with our DFT code for the band gap and the permittivities, and pydefect 0.10.1 for the correction", "known_error": "Twelve levels of V to Ni in five semiconductors, none an oxide or halide, lay 0.2 eV too near the valence band on average and up to 0.75; those tests had no larger supercell and no relaxation in the hybrid."}, "notes": ["Charges from +1 to −3 were calculated, in a supercell of 64 atoms whose images lie 9.6 Å apart. There, at one mean-value k-point, away from Γ, VASP relaxed 24 defect structures with PBEsol, and then, with r²SCAN, the best at each charge that the defect held. A relaxation stops, often at its first step in the second functional, once it is predicted to gain under 4 meV more in the first or 8 meV in the second, and that gain is counted. One that runs out of steps may have up to 50 meV left. The size correction (after Kumagai and Oba) uses a static permittivity of 9.6 to 10.7 by axis.", "Where Co has a partly filled d or f shell, its levels are less sure, since its starting structures and spins are r²SCAN's, and a hybrid too can misplace such a shell.", "Only the nearest neighbours are listed, so longer bonds may be left out.", "The remaining notes are on the crystal's structure and ground state.", "The gap in r²SCAN is typically 20 to 30% too narrow, by our tests."], "caution": "Some of these results are doubtful; see the notes after them.", "values": {"host_band_gap_eV": 3.16, "stable_charges": [1, 0, -1, -2], "transition_levels": [{"charges": "+1/0", "above_valence_band_eV": 0.82, "below_conduction_band_eV": 2.34}, {"charges": "0/-1", "above_valence_band_eV": 1.19, "below_conduction_band_eV": 1.97}, {"charges": "-1/-2", "above_valence_band_eV": 1.66, "below_conduction_band_eV": 1.5}], "capture_of_a_carrier": {"charge_before": -2, "captures": "hole", "zero_phonon_line_eV": 1.66, "relaxation_energy_eV": 0.29, "mean_phonon_energy_meV": 86, "huang_rhys_factor": 3.4, "classical_barrier_to_nonradiative_capture_eV": 1.62, "emission_peak_if_radiative_eV": 1.37, "emission_width_at_300_K_eV": 0.39}}, "structure": {"cell": {"a": 3.075, "c": 5.048}, "sites": [["Si", "2b", "1/3", "2/3", 0], ["C", "2b", "1/3", "2/3", 0.3758]], "relaxed_in": "r²SCAN", "starting_structure": "a measured one from the Crystallography Open Database"}, "ground_state": {"method": "r²SCAN", "program": "our DFT code", "energy_above_hull_meV_per_atom": 0, "magnetic_order": "none"}, "notes_on_the_results": {"notes": ["VASP then relaxed the perfect cell and five of the defect's structures in HSE06, on the same lattice. The perfect cell's atoms hardly moved. The valence-band top is the perfect cell's highest level, moved by r²SCAN's step from its k-point to the true top, and the gap of 3.2 eV is HSE06's by our DFT code.", "With r²SCAN, VASP also relaxed the states that are stable or nearly so in a larger supercell, of 156 atoms whose images lie 12.2 Å apart, and corrected them likewise. That changed their energies by +0.18 eV at +1, +0.17 eV at 0, +0.12 eV at −1 and +0.04 eV at −2. HSE06 wasn't run in that cell, and its energies at those charges are given the same changes.", "As the Fermi level rises through the gap, the defect's charge goes from +1 to 0, then −1, then −2. (+1/0) lies 0.82 eV above the valence-band top and 2.34 eV below the conduction-band bottom. (0/−1) lies 1.19 eV above the valence-band top and 1.97 eV below the conduction-band bottom. (−1/−2) lies 1.66 eV above the valence-band top and 1.50 eV below the conduction-band bottom.", "Counting from the valence-band top, the study from r²SCAN's energies, in the same gap, has (+1/0) at 1.24 eV; (0/−1) at 1.66 eV; (−1/−2) at 2.09 eV.", "At a charge of −1, with two unpaired electrons and 84% of the atoms' spin on one Co, it has 4 C at 1.99 to 2.01 Å, where Si had 4 C at 1.89 Å. At a charge of −2, with three unpaired electrons and 93% of the atoms' spin on one Co, it has 4 C at 2.03 Å, where Si had 4 C at 1.89 Å. At a charge of 0, with one unpaired electron and 75% of the atoms' spin on one Co, it has 4 C at 1.93 Å, where Si had 4 C at 1.89 Å. At a charge of +1, it has 4 C at 1.87 to 1.90 Å, where Si had 4 C at 1.89 Å.", "The defect's own relaxation in HSE06 gained 0.00 eV at +1, 0.02 eV at 0, 0.03 eV at −1, 0.02 eV at −2 and 0.03 eV at −3.", "At a charge of −2 the defect can capture a hole from the valence-band top, which frees 1.66 eV. The atoms then move, by 0.6 amu^½ Å in mass-weighted distance, and give 0.29 eV to phonons, so the emission peaks at 1.37 eV. Of that relaxation, 0.10 eV is the correction for the cell's size, mostly for the ions' polarisation beyond it. The motion and its forces are only those within the cell. By the forces that set off that motion, the phonons' mean energy is 86 meV, and so the Huang–Rhys factor is 3.4. That makes the band 0.37 eV wide at half its height in the cold, and 0.39 eV at 300 K. The two states' parabolas cross 1.6 eV up, which is the classical barrier to capture without light. Any error in HSE06's gap passes into these energies. Stiff modes rule the phonons' mean energy, so the Huang–Rhys factor is a lower bound. This isn't the light of a transition within Co's own d or f shells, which wasn't calculated. In our one test, HSE06 put the emission of C in GaN 0.6 eV too low.", "HSE06 often makes so wide a gap too narrow, by a few tenths of an eV or, in the widest, by over 2 eV, so levels may lie further from one edge or both than is given, and one just inside the true gap may be missed.", "Another form of this crystal is 4 meV per atom lower, so this one may be unstable to a distortion that this supercell can't hold.", "The remaining notes are on the crystal's structure and ground state.", "Another structure of this formula is level with the crystal within the error of its estimate. The estimate rests on a stored DFT result in VASP's r²SCAN, shifted by a fit to the scale of our DFT code's r²SCAN. Only the shift depends on a structure that a learned potential relaxed."]}, "run_times": {"this_property": ["Our DFT code, r²SCAN single point (4 atoms, 320 k-points): 3 s on 4 vCPUs (AMD EPYC).", "Our DFT code, HSE06 single point with band energies (4 atoms, 320 k-points, bands at 1 k-point): 7 s on 16 vCPUs (AMD EPYC).", "Our DFT code, r²SCAN single point with band energies (4 atoms, 600 k-points, bands at 4 k-points): 3 s on 4 vCPUs (AMD EPYC).", "Our DFT code, r²SCAN DFPT Γ-point phonons, permittivity and Born charges with their ground state (4 atoms, 320 k-points, 320-point k-mesh for the density and further k-points of its own for the field's response): 12 s on 4 vCPUs (AMD EPYC).", "pydefect, finite-size charge corrections, 36 runs: 1 to 3 s each on 4 vCPUs, summing to 78 s.", "Its runs, timed or not, include those on the perfect crystal, and the semilocal search for the defect's structures."]}}